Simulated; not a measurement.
{"formula": "Ag2GaBS4", "space_group": "I-4", "property": "point defect", "of": {"defect": "Ga vacancy"}, "method": {"name": "r²SCAN supercell at one k-point, searched from several starting structures in PBEsol, corrected for its size, and set against HSE06's band edges", "program": "VASP 6.6.1, with our DFT code for the band edges and the permittivity, and pydefect 0.10.1 for the correction", "known_error": "This sort of defect wasn't checked systematically, but donors' levels deeper than 0.1 eV were 0.4 eV from measured ones on average, and anion vacancies' 0.6 eV; formation energies were 0.5 eV off for Schottky and Frenkel pairs, nearly all in halides, and a like calculation of neutral oxygen vacancies was 0.8 eV off."}, "notes": ["Charges from +3 to −3 were calculated, in a supercell of 48 atoms whose images lie 10.1 Å apart. There, at one mean-value k-point, away from Γ, VASP relaxed 42 defect structures with PBEsol, and then, with r²SCAN, the best at each charge that the defect held. A relaxation stops, often at its first step in the second functional, once it is predicted to gain under 4 meV more in the first or 8 meV in the second, and that gain is counted. One that runs out of steps may have up to 50 meV left. The size correction (after Kumagai and Oba) uses a static permittivity of 9.0 to 9.5 by axis.", "At a charge of −1 or above, the vacancy's holes can bond the anions around it in many ways. So further starting structures brought those anions together, or moved one towards the empty site. The most promising new structures, if any, were also relaxed in r²SCAN, and count where it finds them clearly lower. A still lower one isn't ruled out.", "The remaining notes are on the crystal's structure and ground state.", "r²SCAN puts Cu's and Ag's filled d levels too high, so such a compound's gap is typically 0.6 to 1.1 eV too narrow, and can close."], "caution": "Some of these results are doubtful; see the notes after them.", "values": {"host_band_gap_eV": 2.82, "stable_charges": null, "transition_levels": [{"charges": "+1/0", "above_valence_band_eV": null, "below_conduction_band_eV": null}, {"charges": "0/-1", "above_valence_band_eV": null, "below_conduction_band_eV": null}, {"charges": "-1/-3", "above_valence_band_eV": null, "below_conduction_band_eV": null}], "formation_energy_with_fermi_level_at_valence_band_top_eV": {"+1": 1.03, "0": null, "-1": 2.8, "-3": 5.53}, "formation_energy_with_fermi_level_in_mid_gap_eV": null, "growth_for_these_energies": {"favours_the_defect": "most", "chemical_potentials_from_elements_at_0_K_eV": {"Ga": -2.06}, "in_equilibrium_with": ["the phases into which the crystal would decompose, in its place", "solid AgBS₂ (structure by analogy)", "solid AgGaS₂ from the Materials Project", "solid BS₂", "solid Ag₃BS₃ (structure by analogy)"]}, "opposite_growth": {"chemical_potentials_from_elements_at_0_K_eV": {"Ga": -1.59}, "in_equilibrium_with": ["the phases into which the crystal would decompose, in its place", "elemental Ag", "solid AgBS₂ (structure by analogy)", "solid AgGaS₂ from the Materials Project", "solid B₂S₃ from our own calculations"], "adds_to_formation_energy_eV": 0.47}, "unpaired_electrons": {"+1": 0, "0": 1, "-1": 0, "-3": 0}}, "structure": {"cell": {"a": 5.611, "c": 9.543}, "sites": [["Ag", "2a", 0, 0, 0], ["Ag", "2c", 0, 0.5, 0.25], ["Ga", "2b", 0, 0, 0.5], ["B", "2d", 0, 0.5, 0.75], ["S", "8g", 0.1853, 0.2802, 0.637]], "relaxed_in": "r²SCAN", "starting_structure": "a calculated one from the Alexandria database"}, "ground_state": {"method": "r²SCAN", "program": "our DFT code", "energy_above_hull_meV_per_atom": 20, "magnetic_order": "none"}, "notes_on_the_results": {"notes": ["Aligned by the mean electrostatic potential, HSE06's valence-band top lies 0.51 eV below r²SCAN's, and its conduction-band bottom 0.21 eV above r²SCAN's, whose gap is 2.09 eV with the supercell's settings. Unless it is said below, a deep level stays put while those edges move, so its depth changes by that edge's shift.", "It isn't clear whether one of its orbitals shifts with a band edge from r²SCAN to HSE06, which leaves its formation energy unsettled.", "At a charge of −3, its 4 nearest S (at first 2.29 Å away) move about 0.1 Å inwards. At a charge of −1, one S atom nearby moves 1.4 Å towards the site, and then has 1 S at 2.08 Å and 2 Ag at 2.48 Å. At a charge of 0, with one unpaired electron and 55% of the atoms' spin on two S and one Ag, one S atom nearby moves 1.5 Å towards the site, and then has 1 S at 2.08 Å and 2 Ag at 2.51 Å. At a charge of +1, one S atom nearby moves 2.0 Å, into the empty site, and then has 2 S at 2.08 to 2.15 Å.", "At a charge of +3 it or the atoms near it can rearrange, but the best such structure that was found seems to miss being stable by 0.46 eV (which isn't settled) where it comes nearest: one S atom nearby moves 2.4 Å, into the empty site, and then has 3 S at 2.13 to 2.33 Å.", "These energies put the crystal 20 meV per atom above its competing phases of other formulas, which is within the functional's error, so it is taken as level with them, which narrows the chemical potentials' range or fixes them.", "This method gives each carrier all of its band edge's move from r²SCAN to HSE06, or none of it, though a carrier may really take a part. Carriers that several atoms near the defect share are given none, which may leave the calculated state too low at a charge of +3 and 0. Carriers in a wide orbital are given all of it, which raises the calculated state by 0.5 eV at a charge of +2 and 0.5 eV at −2, and may be too much. So the energy at a charge of +3, +2, 0 or −2 turns on that, and isn't settled. That leaves the list of stable charges, the formation energy in mid-gap and the levels (+1/0), (0/−1) and (−1/−3) unsettled.", "At a charge of −2 the search for a trapped hole found one that is bound, but only 16% of it lies on its leading atom.", "With the Fermi level near enough to the conduction-band bottom its energy is below zero, so it would form until it had pushed the Fermi level back.", "The size correction reaches 2.4 eV, so the energy at a charge of −3 is less sure. Only the nearest neighbours are listed, so longer bonds may be left out. HSE06 often makes so wide a gap too narrow, by a few tenths of an eV or, in the widest, by over 2 eV, so levels may lie further from one edge or both than is given, and one just inside the true gap may be missed. The edges' error also passes into the formation energies of charged states, and of those with a shallow or localised carrier.", "Separate calculations, on this crystal or similar ones, suggest that, at a charge of −2, the vacancy may have a lower structure than this search found, in which an atom of another element has left its own site for the empty one. So the values that this is estimated to change most aren't given, and others may be off by some tenths of an eV. The other values and notes are for the structures that were found, which may persist behind a barrier that wasn't calculated."]}, "run_times": {"this_property": ["Our DFT code, r²SCAN single point (8 atoms, 4×4×4 k-mesh): 8 s on 4 vCPUs (AMD EPYC).", "Our DFT code, HSE06 single point with band energies (8 atoms, 4×4×4 k-mesh, bands at 1 k-point): 25 s on 16 vCPUs (AMD EPYC).", "Our DFT code, r²SCAN single point with band energies (8 atoms, 5×5×5 k-mesh, bands at 4 k-points): 7 s on 4 vCPUs (AMD EPYC).", "Our DFT code, r²SCAN DFPT Γ-point phonons, permittivity and Born charges with their ground state (8 atoms, 5×5×5 k-mesh, further k-points of its own for the field's response): 21 s on 16 vCPUs (AMD EPYC).", "pydefect, finite-size charge corrections, 54 runs: 2 to 3 s each on 4 vCPUs, summing to 2.0 min.", "Its runs, timed or not, include those on the perfect crystal, and any on an element, but not those behind its hull of competing phases."]}}